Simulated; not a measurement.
{"material": "amorphous SiO₂/largely crystalline HfO₂ with an oxide layer of P", "family": "dipole layers between amorphous silica and largely crystalline hafnia", "design": {"dopant": "P", "codopant": null, "share": 50}, "added_cations_1e14_per_cm2": {"P": 7.26}, "method": "Learned potentials made this structure. NEP89 quenched the two films, and PET-MAD relaxed them, and then, with every mass set to 25 u, melted the middle of the stack at 5000 K, held it at 3200 K for 4.5 ps, cooled it to 1400 K in 9 ps and then to 100 K, and relaxed it. r²SCAN at 500 eV (PAW, Γ point, dipole correction) then relaxed it for up to 12 steps, towards 0.12 eV/Å. Atoms tagged 0 stayed where the potentials put them, and those tagged 2 moved as one body. The undoped stacks' and crystalline oxides' values were calculated beforehand in the DFT code, with the same PAW files. A threshold shift is the vacuum step of a blank, which is the same stack with a layer of HfO₂, less this stack's. In trials with P alone, no chain of bonds joined the silica to the hafnia in 3 of 16 cells. The shift of such a cell is that of two separate faces with the oxide between them, and not of a bonded gate stack.", "check_against_measurements": "This method missed its check: for six elements, differences between mean shifts were 0.32 V off, where 0.25 was allowed and predicting no change gives 0.44. That supports a large change's direction, and not its size. The other quantities are unchecked. No measured shift was compared for P.", "limits": "There is no silicon channel, gate metal or fixed charge, and the layer was put at the interface by hand. The potentials have no explicit long-range electrostatics. PET-MAD's energies favour large dipoles more than r²SCAN's do, so it probably exaggerates differences between layers. The slab's free faces can set its gap. The melt's height is fixed by an assumed volume for each oxide, which the added thickness mostly repeats.", "note": "This is one small glass. Its step scatters from glass to glass by 0.6 to 1.2 V, depending on the layer, so only the mean of many is a prediction. A state's shares are as the DFT code divides it among the atoms, and another division would give other shares.", "zero_of_the_shifts": "The blank only adds HfO₂ to HfO₂, which should shift nothing, yet its vacuum step lies 0.26 ± 0.05 V from that of the stack with no layer, for an unknown cause. So the zero of these shifts is unsure by about that much, and those from the blank were mostly more negative than the measured ones.", "threshold_shift_of_all_cells_V": {"mean": -0.386, "standard_error": 0.126, "cells": 123, "mean_from_the_stack_with_no_layer": -0.117}, "r2SCAN": {"vacuum_step_hafnia_less_silica_eV": -0.674, "slab_gap_eV": 4.156, "highest_filled_state_shares": {"O": 0.95, "Si": 0.01, "Hf": 0.01, "P": 0.04}, "lowest_empty_state_shares": {"O": 0.4, "Si": 0.0, "Hf": 0.6, "P": 0.0}, "threshold_shift_V": -1.117, "largest_force_left_eV_per_angstrom": 0.088, "dopants": {"P": {"effective_coordination_number": 3.91, "oxygen_bond_angstrom": 1.536, "share_of_its_oxygens_on_Si": 0.19, "share_of_its_oxygens_on_Hf": 0.71}}, "Si_O_Si_bridges": 44, "oxygens_on_one_Si": 8, "O_O_bonds": 0}, "structure_from_the_learned_potentials": {"cell_angstrom": [10.5, 10.5, 30.0], "elements": "O O Si O Si O Si O O O O Si O Si O O Si O O O O O O Si O O O O Si O O O Si Si Si O O Si O O Si O Si O O Si Si O O Si O Si Si O Si Si O O O O O O O O O O O Si O O Si Si Hf O O Hf O Hf Hf O O O O O O Hf O Hf O O O O O Hf Hf O Hf Hf O O Hf Hf O O Hf Hf Hf O O Hf O Hf O O O O O O Hf Hf O O O Hf O Hf O O O O O O O O O O O O Hf O O O Hf Hf O P O O O O O O O P O O O O P P O O O O O O P O P P O P", "tags": "1110001100010010101011111100111101111010010011000101000010111001101101012222221122122222112122221221112112112121112222121212112111211111211211211111111111111111111111111111", "positions_angstrom": [[4.845, 4.726, 9.417], [3.056, 6.262, 9.74], [1.903, 6.853, 10.697], [10.055, 2.446, 8.8], [4.059, 4.326, 5.85], [10.076, 6.903, 7.641], [2.185, 8.775, 13.145], [8.98, 10.052, 12.447], [9.13, 8.247, 5.763], [6.52, 6.773, 7.605], [8.006, 0.011, 5.695], [5.335, 9.525, 10.525], [5.602, 4.932, 5.784], [1.937, 6.441, 5.542], [0.993, 7.602, 9.589], [5.473, 0.71, 6.432], [7.141, 6.962, 13.614], [7.048, 4.171, 7.836], [7.324, 6.773, 12.001], [9.766, 10.467, 7.548], [9.091, 0.561, 10.085], [5.505, 8.161, 9.67], [4.216, 10.465, 9.807], [3.645, 1.363, 9.23], [4.966, 2.3, 8.955], [9.698, 7.682, 11.702], [3.003, 5.303, 5.004], [2.064, 6.485, 7.167], [9.6, 8.67, 12.971], [4.422, 6.593, 15.844], [1.88, 4.091, 9.099], [9.423, 7.24, 16.677], [3.913, 1.186, 6.276], [8.545, 6.83, 10.939], [5.964, 3.606, 9.076], [4.804, 1.55, 12.06], [2.355, 7.95, 11.766], [9.46, 9.825, 6.058], [7.462, 1.528, 12.149], [7.665, 1.368, 7.889], [1.809, 9.397, 5.799], [8.068, 7.549, 9.575], [6.841, 5.403, 6.781], [6.835, 9.361, 7.808], [6.853, 10.085, 10.592], [0.974, 2.851, 9.639], [6.793, 7.977, 8.663], [0.389, 10.054, 5.274], [3.007, 0.001, 5.567], [4.268, 0.216, 12.868], [3.948, 2.685, 5.558], [3.308, 4.906, 8.882], [1.074, 7.456, 8.002], [0.328, 6.162, 5.237], [9.141, 1.09, 8.564], [9.542, 6.713, 6.115], [2.681, 10.33, 12.932], [3.537, 4.511, 7.33], [6.664, 3.223, 10.488], [6.044, 3.584, 13.037], [9.282, 5.388, 10.622], [3.166, 1.264, 7.722], [1.465, 8.93, 7.362], [0.271, 3.368, 11.041], [4.911, 9.442, 12.086], [2.218, 7.992, 5.037], [0.596, 8.801, 13.59], [6.192, 2.502, 11.893], [8.254, 5.712, 6.002], [2.2, 1.769, 9.958], [6.946, 0.243, 6.938], [8.1, 0.307, 11.326], [9.857, 8.837, 24.559], [2.854, 2.339, 22.99], [8.102, 4.743, 24.986], [8.106, 0.929, 23.47], [9.852, 2.342, 22.987], [4.604, 0.929, 23.474], [5.894, 6.239, 17.271], [8.068, 1.352, 21.466], [2.854, 7.587, 22.974], [1.105, 9.981, 24.991], [7.913, 5.832, 18.242], [8.108, 9.986, 24.991], [9.856, 5.06, 23.171], [6.356, 8.838, 24.563], [6.354, 10.314, 23.181], [1.107, 6.175, 23.454], [4.681, 0.236, 14.463], [8.787, 3.628, 20.032], [4.602, 9.985, 24.996], [0.583, 2.563, 19.092], [9.86, 7.588, 22.971], [2.856, 3.593, 24.572], [6.355, 3.596, 24.567], [8.103, 2.3, 24.943], [3.232, 2.844, 20.908], [9.854, 3.594, 24.569], [9.857, 10.314, 23.175], [5.642, 7.569, 13.861], [2.701, 10.195, 20.512], [6.895, 3.735, 14.787], [4.607, 2.298, 24.947], [7.37, 5.622, 14.423], [6.083, 7.79, 20.76], [1.105, 0.928, 23.469], [9.826, 2.093, 20.642], [8.279, 9.24, 18.166], [1.105, 7.539, 24.929], [7.874, 3.586, 18.248], [1.106, 4.737, 24.987], [0.742, 3.168, 17.291], [8.403, 8.101, 14.031], [4.376, 0.946, 21.322], [6.355, 5.061, 23.166], [8.108, 7.545, 24.925], [6.35, 2.34, 22.986], [2.857, 5.058, 23.173], [2.838, 7.121, 20.805], [8.106, 6.178, 23.452], [4.668, 6.398, 21.359], [4.607, 4.742, 24.987], [6.54, 2.365, 18.956], [2.855, 8.836, 24.561], [1.373, 1.188, 21.258], [8.191, 8.917, 16.213], [1.101, 2.294, 24.944], [2.759, 6.679, 18.819], [5.829, 7.256, 18.961], [9.293, 9.24, 20.452], [6.357, 7.591, 22.973], [1.47, 8.7, 20.704], [5.008, 3.428, 21.04], [5.631, 2.224, 15.576], [0.22, 2.286, 15.475], [3.879, 5.758, 13.494], [4.609, 7.544, 24.925], [8.027, 6.838, 21.208], [6.214, 1.83, 20.795], [2.855, 10.312, 23.178], [3.596, 1.866, 19.074], [6.673, 4.357, 16.714], [4.606, 6.177, 23.452], [9.932, 7.404, 20.853], [3.187, 8.102, 14.258], [9.318, 1.714, 15.649], [4.454, 0.518, 17.004], [8.343, 2.376, 14.67], [6.897, 9.9, 20.133], [8.98, 0.819, 19.255], [1.066, 6.256, 21.392], [2.595, 10.261, 18.462], [4.458, 4.948, 18.153], [4.254, 6.89, 14.344], [2.31, 1.799, 16.911], [1.136, 5.639, 11.463], [9.835, 4.681, 13.003], [9.833, 4.77, 17.305], [8.327, 9.961, 19.509], [3.024, 5.191, 18.539], [6.778, 7.681, 16.269], [8.949, 2.289, 17.08], [9.269, 0.196, 15.612], [2.084, 4.639, 17.466], [2.682, 4.511, 19.915], [6.627, 10.406, 15.987], [3.197, 1.031, 17.841], [10.148, 6.645, 18.988], [9.355, 6.183, 17.768], [10.351, 4.755, 11.644], [4.139, 8.803, 20.696], [5.421, 0.751, 15.736]]}, "structure_after_r2SCAN": {"cell_angstrom": [10.5, 10.5, 30.0], "elements": "O O Si O Si O Si O O O O Si O Si O O Si O O O O O O Si O O O O Si O O O Si Si Si O O Si O O Si O Si O O Si Si O O Si O Si Si O Si Si O O O O O O O O O O O Si O O Si Si Hf O O Hf O Hf Hf O O O O O O Hf O Hf O O O O O Hf Hf O Hf Hf O O Hf Hf O O Hf Hf Hf O O Hf O Hf O O O O O O Hf Hf O O O Hf O Hf O O O O O O O O O O O O Hf O O O Hf Hf O P O O O O O O O P O O O O P P O O O O O O P O P P O P", "tags": "1110001100010010101011111100111101111010010011000101000010111001101101012222221122122222112122221221112112112121112222121212112111211111211211211111111111111111111111111111", "positions_angstrom": [[4.854, 4.722, 9.414], [3.101, 6.287, 9.73], [1.976, 6.907, 10.701], [10.055, 2.446, 8.8], [4.059, 4.326, 5.85], [10.076, 6.903, 7.641], [2.351, 8.857, 13.126], [9.122, 10.161, 12.439], [9.13, 8.247, 5.763], [6.52, 6.773, 7.605], [8.006, 0.011, 5.695], [5.403, 9.579, 10.542], [5.602, 4.932, 5.784], [1.937, 6.441, 5.542], [1.032, 7.609, 9.588], [5.473, 0.71, 6.432], [7.312, 7.129, 13.608], [7.048, 4.171, 7.836], [7.465, 6.88, 12.0], [9.766, 10.467, 7.548], [9.147, 0.556, 10.074], [5.54, 8.198, 9.702], [4.269, 10.51, 9.826], [3.662, 1.384, 9.226], [4.986, 2.309, 8.932], [9.813, 7.811, 11.615], [3.003, 5.303, 5.004], [2.064, 6.485, 7.167], [9.766, 8.772, 12.906], [4.716, 6.753, 15.822], [1.878, 4.126, 9.092], [9.79, 7.484, 16.548], [3.913, 1.186, 6.276], [8.648, 6.928, 10.906], [5.978, 3.611, 9.066], [4.915, 1.677, 12.094], [2.478, 8.025, 11.734], [9.46, 9.825, 6.058], [7.556, 1.586, 12.143], [7.665, 1.368, 7.889], [1.809, 9.397, 5.799], [8.102, 7.577, 9.536], [6.841, 5.403, 6.781], [6.835, 9.361, 7.808], [6.931, 10.115, 10.604], [0.979, 2.877, 9.628], [6.793, 7.977, 8.663], [0.389, 10.054, 5.274], [3.007, 0.001, 5.567], [4.397, 0.332, 12.891], [3.948, 2.685, 5.558], [3.319, 4.921, 8.88], [1.074, 7.456, 8.002], [0.328, 6.162, 5.237], [9.141, 1.09, 8.564], [9.542, 6.713, 6.115], [2.815, 10.427, 12.946], [3.537, 4.511, 7.33], [6.727, 3.244, 10.446], [6.303, 3.734, 12.993], [9.383, 5.481, 10.6], [3.166, 1.264, 7.722], [1.465, 8.93, 7.362], [0.301, 3.434, 11.028], [5.008, 9.546, 12.107], [2.218, 7.992, 5.037], [0.754, 8.868, 13.538], [6.313, 2.598, 11.899], [8.254, 5.712, 6.002], [2.216, 1.803, 9.953], [6.946, 0.243, 6.938], [8.175, 0.353, 11.334], [10.331, 9.139, 24.462], [3.327, 2.641, 22.893], [8.576, 5.045, 24.889], [8.58, 1.231, 23.374], [10.325, 2.644, 22.89], [5.078, 1.231, 23.377], [6.3, 6.411, 17.178], [8.562, 1.631, 21.364], [3.327, 7.889, 22.877], [1.579, 10.283, 24.894], [8.343, 6.048, 18.109], [8.582, 10.288, 24.895], [10.329, 5.362, 23.074], [6.83, 9.14, 24.466], [6.828, 10.616, 23.085], [1.58, 6.477, 23.357], [4.869, 0.357, 14.466], [9.323, 3.9, 19.917], [5.076, 10.287, 24.9], [1.038, 2.779, 18.91], [10.334, 7.89, 22.874], [3.329, 3.895, 24.475], [6.828, 3.898, 24.47], [8.577, 2.602, 24.846], [3.701, 3.116, 20.823], [10.327, 3.896, 24.472], [10.33, 10.616, 23.078], [5.828, 7.766, 13.832], [3.171, 10.484, 20.41], [7.219, 3.868, 14.722], [5.08, 2.6, 24.85], [7.516, 5.814, 14.454], [6.534, 8.042, 20.646], [1.579, 1.23, 23.372], [10.317, 2.348, 20.519], [8.653, 9.51, 18.068], [1.579, 7.841, 24.833], [8.363, 3.826, 18.162], [1.579, 5.039, 24.89], [1.187, 3.403, 17.132], [8.602, 8.217, 13.979], [4.841, 1.214, 21.233], [6.829, 5.363, 23.069], [8.582, 7.847, 24.828], [6.824, 2.642, 22.89], [3.331, 5.36, 23.076], [3.291, 7.421, 20.704], [8.58, 6.48, 23.355], [5.12, 6.688, 21.261], [5.08, 5.044, 24.891], [7.037, 2.618, 18.888], [3.328, 9.138, 24.465], [1.845, 1.499, 21.153], [8.524, 9.139, 16.134], [1.574, 2.596, 24.847], [3.195, 6.931, 18.727], [6.302, 7.456, 18.868], [9.707, 9.497, 20.341], [6.831, 7.892, 22.876], [1.926, 9.003, 20.621], [5.478, 3.678, 20.918], [5.912, 2.391, 15.428], [0.634, 2.457, 15.316], [4.118, 5.902, 13.478], [5.082, 7.846, 24.828], [8.493, 7.101, 21.113], [6.693, 2.069, 20.71], [3.329, 10.614, 23.081], [4.02, 2.084, 18.996], [7.078, 4.492, 16.657], [5.079, 6.478, 23.355], [10.383, 7.672, 20.745], [3.355, 8.2, 14.245], [9.732, 1.916, 15.555], [4.878, 0.711, 16.977], [8.703, 2.55, 14.61], [7.326, 10.223, 20.037], [9.442, 1.076, 19.136], [1.526, 6.547, 21.289], [2.949, 10.524, 18.361], [4.879, 5.174, 18.104], [4.478, 7.033, 14.335], [2.79, 2.065, 16.784], [1.218, 5.699, 11.495], [9.879, 4.759, 12.988], [10.297, 5.036, 17.187], [8.754, 10.241, 19.405], [3.439, 5.436, 18.463], [7.087, 7.936, 16.218], [9.433, 2.539, 16.976], [9.646, 0.4, 15.556], [2.512, 4.887, 17.383], [3.097, 4.762, 19.838], [6.972, 10.612, 15.799], [3.602, 1.271, 17.758], [10.556, 6.936, 18.862], [9.782, 6.431, 17.647], [10.417, 4.827, 11.634], [4.604, 9.085, 20.544], [5.727, 0.92, 15.641]]}, "run_times": ["melt and quench of 2 cells with the learned potential PET-MAD, 64 runs (172 atoms): 2,562 to 6,478 s each on 4 vCPUs (AMD EPYC, Intel Xeon).", "r²SCAN relaxation, 127 runs (172 atoms): 106 to 929 s each on 16 vCPUs (AMD EPYC, Intel Xeon).", "HSE06 single point, 4 runs (172 atoms): 365 to 768 s each on 16 vCPUs (AMD EPYC, Intel Xeon)."]}